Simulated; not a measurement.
{"formula": "MgCrO4", "space_group": "Cmcm", "property": "point defect", "of": {"defect": "Mg on Cr's site"}, "method": {"name": "r²SCAN supercell at one k-point, searched from several starting structures in PBEsol, corrected for its size, and set against HSE06's band edges", "program": "VASP 6.6.1, with our DFT code for the band edges and the permittivity, and pydefect 0.10.1 for the correction", "known_error": "This sort of defect wasn't checked systematically, but donors' levels deeper than 0.1 eV were 0.4 eV from measured ones on average, and anion vacancies' 0.6 eV; formation energies were 0.5 eV off for Schottky and Frenkel pairs, nearly all in halides, and a like calculation of neutral oxygen vacancies was 0.8 eV off."}, "notes": ["Charges from +2 to −4 were calculated, in a supercell of 96 atoms whose images lie 11.0 Å apart. There, at one mean-value k-point, away from Γ, VASP relaxed 25 defect structures with PBEsol, and then, with r²SCAN, the best at each charge that the defect held. A relaxation stops, often at its first step in the second functional, once it is predicted to gain under 4 meV more in the first or 8 meV in the second, and that gain is counted. One that runs out of steps may have up to 50 meV left. The size correction (after Kumagai and Oba) uses a static permittivity of 5.9 to 9.6 by axis.", "The remaining notes are on the crystal's structure and ground state.", "In a chromate or an alkali metal's vanadate, the gap in r²SCAN can be too wide, as four were by 15 to 23% in our tests."], "caution": "Some of these results are doubtful; see the notes after them.", "values": {"stable_charges": null, "transition_levels": null, "formation_energy_with_fermi_level_at_valence_band_top_eV": null, "formation_energy_with_fermi_level_in_mid_gap_eV": null}, "structure": {"cell": {"a": 5.485, "b": 8.314, "c": 6.345}, "sites": [["Mg", "4a", 0, 0, 0], ["Cr", "4c", 0, 0.3587, 0.25], ["O", "8f", 0, 0.2467, 0.0438], ["O", "8g", 0.2479, 0.973, 0.25]], "relaxed_in": "r²SCAN", "starting_structure": "a calculated one from the Materials Project"}, "ground_state": {"method": "r²SCAN", "program": "our DFT code", "energy_above_hull_meV_per_atom": 0, "magnetic_order": "none"}, "notes_on_the_results": {"notes": ["The band edges are HSE06's, by our DFT code, 3.8 eV apart. Aligned by the mean electrostatic potential, HSE06's valence-band top lies 0.67 eV below r²SCAN's, and its conduction-band bottom 0.46 eV above r²SCAN's, whose gap is 2.65 eV with the supercell's settings. Unless it is said below, a deep level stays put while those edges move, so its depth changes by that edge's shift.", "The defect's levels aren't settled, since at a charge of +2 a run didn't finish or didn't settle.", "The study goes on without counting those runs of the defect, so none of the numbers below is settled. As the Fermi level rises through the gap, the defect's charge goes from +2 to +1, then −1, then −2. (+2/+1) lies 1.10 eV above the valence-band top and 2.68 eV below the conduction-band bottom. (+1/−1) lies 2.67 eV above the valence-band top and 1.11 eV below the conduction-band bottom. It takes more than one electron at once (negative U), and there the charge 0 lies 0.29 eV higher. (−1/−2) lies 3.65 eV above the valence-band top and 0.13 eV below the conduction-band bottom.", "At a charge of −2, it has 4 O at 1.82 to 1.94 Å, where Cr had 4 O at 1.61 to 1.68 Å, and lies 0.5 Å off the site. At a charge of −1, with one unpaired electron and 94% of the atoms' spin on two O, it has 4 O at 1.79 to 2.02 Å, where Cr had 4 O at 1.61 to 1.68 Å, and lies 0.7 Å off the site, and 2 O atoms have moved 0.7 Å off their sites. At a charge of +1, with one unpaired electron and 86% of the atoms' spin on two O, it has 4 O at 1.83 to 2.03 Å, where Cr had 4 O at 1.61 to 1.68 Å (of which 2 O are now 2.89 to 3.13 Å away), and lies 2.3 Å off the site, and one O atom has moved 1.7 Å off its site. At a charge of +2, it has 5 O at 1.97 to 2.37 Å, where Cr had 4 O at 1.61 to 1.68 Å (of which 2 O are now 2.71 to 3.55 Å away), and lies 2.9 Å off the site, and one O atom has moved 1.7 Å towards the defect's site.", "Formation energy, not settled: 5.00 eV with the Fermi level in mid-gap (2.01 eV at the valence-band top and 4.54 eV at the conduction-band bottom), with chemical potentials, counted from the elements at 0 K, of −4.97 eV for Mg and −4.79 eV for Cr, in equilibrium with solid MgO from the Materials Project and solid MgCr₂O₄ from the Materials Project. By these energies the crystal can't form from O₂ at 1000 K and 1 bar (−1.10 eV for O), so the growth that needs the least of that gas is taken, whether or not it is the best.", "At a charge of −1 the defect can capture a hole from the valence-band top, which frees 2.39 eV. Its luminescence isn't settled, since its levels aren't, so these numbers are only for information. The atoms then rearrange, by 10.3 amu^½ Å in mass-weighted distance, and give 1.43 eV to phonons, so the emission peaks at 0.95 eV. Of that relaxation, 0.25 eV is the correction for the cell's size, mostly for the ions' polarisation beyond it. The motion and its forces are only those within the cell. An atom moves by 1.5 Å or more, so that distance is too long if a like site lies nearer. By the forces that set off that motion, the phonons' mean energy is 27 meV, and so the Huang–Rhys factor is 53. That makes the band 0.46 eV wide at half its height in the cold, and 0.67 eV at 300 K. The two states' parabolas cross 0.16 eV up, which is the classical barrier to capture without light. Any error in HSE06's gap passes into these energies. This capture is at the level (0/−1), 2.39 eV above the valence-band top and 1.40 eV below the conduction-band bottom. That isn't among the levels above, since the state at a charge of 0 misses being stable by 0.29 eV where it comes nearest. In that state, it has 4 O at 1.83 to 2.04 Å, where Cr had 4 O at 1.61 to 1.68 Å (of which 2 O are now 2.73 to 3.23 Å away), and lies 2.2 Å off the site, and one O atom has moved 1.5 Å off its site.", "At a charge of +2 at least one starting structure didn't settle, or rearranged the whole cell, and is left out. That near the conduction-band bottom, and at so high a charge, (−1/−2) may not lie in the gap at all, given the error of the correction for the cell's size.", "At a charge of +1 and +2 it has moved so far that it is really an interstitial beside a vacancy. This Mg has no valence electron left to give once the defect's charge is −4, so at −2 and +2 the further holes are on the host's atoms, some of which may have formed a new bond. Only the nearest neighbours are listed, so longer bonds may be left out."]}, "run_times": {"this_property": ["Our DFT code, r²SCAN single point (12 atoms, 60 k-points): 5 s on 4 vCPUs (AMD EPYC).", "Our DFT code, HSE06 single point with band energies (12 atoms, 84 k-points, bands at 1 k-point): 33 s on 16 vCPUs (AMD EPYC).", "Our DFT code, r²SCAN single point with band energies (12 atoms, 180 k-points, bands at 4 k-points): 7 s on 4 vCPUs (AMD EPYC).", "Our DFT code, r²SCAN DFPT Γ-point phonons, permittivity and Born charges with their ground state (12 atoms, 128 k-points, further k-points of its own for the field's response): 27 s on 16 vCPUs (AMD EPYC).", "pydefect, finite-size charge corrections, 26 runs: 2 to 4 s each on 4 vCPUs, summing to 56 s.", "Its runs, timed or not, include those on the perfect crystal, and any on an element, but not those behind its hull of competing phases."]}}